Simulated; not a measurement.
{"formula": "MnPSe3", "space_group": "R-3", "property": "relaxed structure and ground state", "method": {"name": "revPBE+D3", "program": "dft", "in_general": "The crystal is relaxed with density functional theory in a plane-wave PAW code, using revPBE+D3, with spin. That is revPBE, a GGA functional, with the D3(BJ) correction for dispersion forces. DFT starts from a learned potential's guess (PET-MAD or PET-OMat) where that lies near the starting structure, and from the starting structure too where the guess goes far. A few collinear magnetic orders are tried wherever a moment survives, and the relaxation keeps the starting symmetry unless such an order lowers it. All this is at 0 K, for perfectly ordered crystals, without zero-point energy, spin–orbit coupling or a Hubbard U."}, "caution": "Some of these results are doubtful; see the notes after them.", "values": {"volume_Å3_per_atom": 21.25, "density_g_per_cm3": 5.05, "formation_energy_eV_per_atom": -0.35, "band_gap_eV": 0.73, "least_direct_gap_eV": 0.92, "magnetic_order": "antiferromagnetic", "net_spin_moment_μB_per_formula_unit": 0.0, "largest_atomic_spin_moment_μB": 4.12}, "structure": {"cell": {"a": 6.243, "c": 18.887}, "sites": [["Mn", "6c", 0, 0, 0.1676], ["P", "6c", 0, 0, 0.4413], ["Se", "18f", -0.0091, 0.327, 0.2558]], "relaxed_in": "revPBE+D3", "starting_structure": "a calculated one from the Materials Project", "before_relaxation": {"space_group": "R-3", "cell": {"a": 6.4, "c": 20.716}, "sites": [["Mn", "6c", 0, 0, 0.1676], ["P", "6c", 0, 0, 0.4464], ["Se", "18f", 0.0017, 0.3378, 0.2488]]}}, "notes_on_the_results": {"notes": ["Relaxed MnPSe₃: space group R-3, 10 atoms in the primitive cell, 21.25 Å³ per atom, 5.05 g/cm³", "Neighbours: Mn has 6 Se at 2.66 Å [MnSe₆ octahedron, angles 83 to 97°]. P has 3 Se at 2.21 Å and 1 P at 2.22 Å. Se has 1 P at 2.21 Å and 2 Mn at 2.66 Å. The shortest Mn–Mn distance is 3.60 Å.", "The strongest bonds, judged by their lengths, form layers, and the shortest contact between those is Se–Se at 3.57 Å.", "Formation energy: −0.350 eV per atom, from antiferromagnetic γ-Mn (space group I4/mmm, not its usual form), black P (space group Cmce; measured enthalpies usually start from red P or else from white P, which lies higher) and trigonal Se (space group P3_121).", "D3's coefficients for Mn aren't steady in this crystal. As its lengths go from 85% to 102%, their change moves D3's energy by 150 meV per atom, by the program s-dftd3. In our tests of HSE06+D3, crystals in which it moved by over 8 meV per atom typically came out 2% larger in volume than in r²SCAN+rVV10, and others 3% smaller. So this cell and its energy may be false.", "Magnetism: undecided, since the states that were compared may fill their orbitals differently. The results here are for the one that ends lowest, which is antiferromagnetic, with no net moment. Spins are opposed in all of the Mn–Mn pairs at 3.60 Å. The spins form alternating (101) layers, 1.7 to 3.5 Å apart. The moments within atomic spheres, whose radii are about 0.4 of each atom's shortest bond and so grow with it, are Mn ±4.12 μB.", "This is the lowest state found from 17 collinear starts. On the structure relaxed from parallel spins, rougher runs with fewer k-points give the states these energies in meV per Mn, by the share of Mn–Mn pairs that are opposed: this order (all at 3.59 Å and all at 6.29 Å), −78; all at 3.59 Å and none at 6.29 Å, −75; 1/3 at 3.59 Å and none at 6.29 Å, −39; 1/3 at 3.59 Å and all at 6.29 Å, −36; parallel, 0. With each relaxed and with the full k-points, this state lies 81 meV per Mn below parallel spins. The list leaves out further states, from −31 up. In the list, the state at 0 is a metal.", "The starting symmetry leaves electrons in a partly filled degenerate level, which this order's lower symmetry splits. Parallel spins weren't found with it split alike, so the difference between the two isn't a coupling of spins alone, and isn't counted as one.", "Band gap (revPBE+D3): 0.73 eV, indirect, from a point near k = (0.3, −0.15, 0.14) to a point near k = (0.34, 0.3, 0.12). The least direct gap is 0.92 eV, at a point near k = (0.59, −0.26, 0.56). Here k is in the reciprocal axes of the conventional cell."], "on_the_method": {"caveats": ["D3's coefficients for Mn aren't steady in this crystal. As its lengths go from 85% to 102%, their change moves D3's energy by 150 meV per atom, by the program s-dftd3. In our tests of HSE06+D3, crystals in which it moved by over 8 meV per atom typically came out 2% larger in volume than in r²SCAN+rVV10, and others 3% smaller. So this cell and its energy may be false.", "D3's coefficients change steeply with this crystal's size, which may have given it a false cell, energy, modulus or magnetic order."]}}, "run_times": {"this_calculation": ["revPBE+D3 single point, 12 runs (10 atoms, spin-polarised): from 6 s (50 k-points) to 16 s (196 k-points, light settings) on 4 vCPUs (AMD EPYC), summing to 2.3 min.", "revPBE+D3 single point, 10 runs (spin-polarised): from 6 s (20 atoms, 98 k-points, light settings) to 35 s (20 atoms, 100 k-points, light settings) on 16 vCPUs, summing to 2.6 min.", "revPBE+D3 relaxation, 6 runs (10 atoms, spin-polarised): from 7 s (200 k-points, 2 steps) to 46 s (80 k-points, 7 steps) on 16 vCPUs, summing to 2.0 min.", "revPBE+D3 single point with band energies, 3 runs (10 atoms, 200 k-points, spin-polarised): from 13 s (bands at 45 k-points) to 18 s (bands at 114 k-points) on 16 vCPUs, summing to 46 s.", "s-dftd3, D3 dispersion energies at several volumes (10 atoms): 1 s on 4 vCPUs (Intel Xeon).", "Together these used 95 vCPU-minutes."]}}